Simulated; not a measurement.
{"formula": "CuNi9O10", "space_group": "P-1", "property": "orbital make-up of the electronic states", "method": {"name": "r²SCAN+U (U = 2.4 eV on Ni), with Löwdin's projections of the states", "program": "our DFT code", "known_error": "In our tests on eleven compounds of Cr to Ni, VASP's U, which acts on other orbitals than our DFT code's, gave the d states 1 to 9 points more of the valence edge, in one made the lowest empty state another band's, and moved the d states' centre up by up to 0.4 eV and the anion's p down by up to 0.6 in the five where those were compared, while another choice of orbitals often changes a share by 10 to 60% of itself."}, "notes": ["Our DFT code projects the states on free atoms' orbitals, made orthogonal by Löwdin's method, and our own script averages over energy, so counts and shares are approximate.", "A shell's centre is the mean energy of the middle 80% of its filled states, over all its element's atoms, and its marks are the means around their 10% and 90% points. Its count includes its share of the bonds, so a formally empty shell has one too.", "What a shell has below the lowest energy that is counted, as in the 2s bands of N, O and F, is left out, so its count can be short.", "Energies are from the valence-band top, and states are counted down to −12 eV. A shell may have gaps between its marks, so its centre is a mean and needn't be a level. Weight in a distant band can pull a mark far out, and the centre too.", "The U lowers the filled states of the shell that it acts on and raises the empty ones, so these figures depend on its size.", "The shares of the highest filled and the lowest empty state are means over any states that are degenerate with them. Those within 0.3 eV can differ, since a flatter band nearby can outweigh that state.", "The rest of the states lies in shells that aren't named, such as most elements' outer s, or in no orbital, as between the atoms. Most metals' empty p shells aren't projected on, so their neighbours' counts and shares take in part of that weight.", "The remaining notes are on the crystal's structure and ground state.", "r²SCAN binds monovalent Cu in oxides too weakly against divalent Cu and the metal, by about 0.1 eV for each Cu atom in our test against measurement. So it makes Cu₂O unstable against CuO and Cu, though the real one is stable.", "r²SCAN+U can choose the wrong magnetic order, or give one to a crystal that really has none."], "caution": "The crystal's structure or ground state is in some doubt; see the notes after the results.", "values": {"filled_shells": {"Cu 3d": {"electrons_per_atom": 9.3, "centre_eV": -2.53, "lower_mark_eV": -5.3, "upper_mark_eV": -1.0}, "Ni 3d": {"electrons_per_atom": 8.2, "centre_eV": -3.64, "lower_mark_eV": -6.3, "upper_mark_eV": -1.9}, "O 2p": {"electrons_per_atom": 5.2, "centre_eV": -4.23, "lower_mark_eV": -6.9, "upper_mark_eV": -1.6}}, "shares_within_0.3_eV_of_the_valence_band_top_percent": {"Cu 3d": 50, "O 2p": 38, "Ni 3d": 8, "the rest": 4}, "shares_within_0.3_eV_of_the_conduction_band_bottom_percent": {"Cu 3d": 59, "O 2p": 32, "Ni 3d": 4, "the rest": 5}, "shares_of_the_highest_filled_state_percent": {"Cu 3d": 46, "O 2p": 43, "Ni 3d": 9, "the rest": 3}, "shares_of_the_lowest_empty_state_percent": {"Cu 3d": 62, "O 2p": 28, "Ni 3d": 4, "the rest": 7}, "other_spins_edge_below_the_valence_band_top_eV": 0.8, "other_spins_edge_above_the_conduction_band_bottom_eV": 1.75, "top_and_bottom_have_opposite_spins": false}, "structure": {"cell": {"a": 5.111, "b": 5.928, "c": 6.589, "alpha": 102.6, "beta": 97.57, "gamma": 105.79}, "sites": [["Cu", "1a", 0, 0, 0], ["Ni", "1c", 0, 0.5, 0], ["Ni", "2i", 0.2, 0.9004, 0.4004], ["Ni", "2i", 0.2018, 0.4017, 0.3992], ["Ni", "2i", 0.3971, 0.2959, 0.8013], ["Ni", "2i", 0.4002, 0.796, 0.7998], ["O", "2i", 0.0973, 0.4475, 0.6988], ["O", "2i", 0.1001, 0.9492, 0.7015], ["O", "2i", 0.2918, 0.8568, 0.097], ["O", "2i", 0.3158, 0.3713, 0.1069], ["O", "2i", 0.4986, 0.2472, 0.4988]], "relaxed_in": "r²SCAN+U (U = 2.4 eV on Ni)", "starting_structure": "a calculated one from the Materials Project"}, "ground_state": {"method": "r²SCAN+U", "program": "our DFT code", "energy_above_hull_meV_per_atom": 26, "magnetic_order": "ferrimagnetic", "kind_of_order_is_decided_in_this_method": false}, "notes_on_the_results": {"notes": ["The remaining notes are on the crystal's structure and ground state.", "The magnetic order is undecided, since the lowest states are too close to rank with confidence.", "The gap depends on the order: in r²SCAN+U and on the same k-points, another state, with opposed spins and no net moment, has a gap that is 0.06 eV wider.", "The crystal has moments on Cu, which has no U, and in our tests on such compounds the gap in r²SCAN+U was typically a third of HSE06's."]}, "run_times": {"this_property": ["Our DFT code, r²SCAN+U single point with density of states (20 atoms, 180 k-points, 1,080-point k-mesh for the density of states, spin-polarised): 3.2 min on 16 vCPUs (AMD EPYC)."]}}